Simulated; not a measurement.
{"formula": "YAl7N8", "space_group": "Cm", "property": "Seebeck coefficient against doping and temperature", "of": {"carriers": "electrons"}, "method": {"name": "Boltzmann equation at a constant relaxation time, on HSE06's bands with spin–orbit coupling, as our own script fitted them to its levels and r²SCAN's", "program": "The DFT code and BoltzTraP2 26.3.1"}, "notes": ["BoltzTraP2 interpolated the bands from 152 k-points that symmetry leaves distinct, and misses further points near the edges by about 1 meV.", "Each mass is that of one parabolic band with as many electrons and the same conductivity or Seebeck coefficient.", "The values without an axis are for grains of all orientations side by side. In so low a symmetry the axes are the conductivity's principal ones, which are found anew at each doping and temperature.", "While one sign of carrier conducts, the coefficient depends on how the relaxation time changes with energy, and not on its length. The second set of values has scattering in proportion to the density of states, which in doped crystals missed measurements by more, nearly always falling short, and sometimes had the wrong sign.", "The highest power factor is sought among the dopings of 10¹⁷ to 10²¹ per cm³ that give the coefficient the carriers' own sign, and leave the Fermi level within 0.5 eV of the gap.", "Doping only moves the Fermi level in the static crystal's bands, which is crude at 10²¹ per cm³. Phonon drag and polarons are left out, and whether the crystal can be so doped or so heated isn't calculated.", "The remaining notes are on the crystal's structure and ground state.", "The gap in r²SCAN is typically 20 to 30% too narrow, by our tests."], "caution": "Some of these results are doubtful; see the notes after them.", "values": {"net_doping_per_cm3": [1e+18, 1e+19, 1e+20, 1e+21], "seebeck_coefficient_microvolt_per_K": {"300 K": [-336, -154, -43, null], "600 K": [-427, -235, -82, null], "900 K": [-481, -286, -116, null]}, "seebeck_coefficient_with_scattering_by_density_of_states_microvolt_per_K": {"300 K": [-287, -115, -24, null], "600 K": [-376, -188, -49, null], "900 K": [-428, -235, -73, null]}, "seebeck_coefficient_by_axis_microvolt_per_K": {"best conducting": {"300 K": [-336, -154, -44, null], "600 K": [-428, -236, -85, null], "900 K": [-483, -288, -119, null]}, "second": {"300 K": [-337, -155, -42, null], "600 K": [-427, -235, -82, null], "900 K": [-481, -286, -117, null]}, "third": {"300 K": [-336, -154, -41, null], "600 K": [-425, -233, -79, null], "900 K": [-478, -282, -111, null]}}, "conductivity_over_relaxation_time_1e18_per_ohm_m_s": {"300 K": [0.094, 0.92, 8.4, null], "600 K": [0.09, 0.89, 8.2, null], "900 K": [0.087, 0.86, 8.0, null]}, "conductivity_over_relaxation_time_by_axis_1e18_per_ohm_m_s": {"best conducting": {"300 K": [0.097, 0.96, 8.9, null], "600 K": [0.094, 0.93, 8.8, null], "900 K": [0.091, 0.9, 8.6, null]}, "second": {"300 K": [0.094, 0.93, 8.4, null], "600 K": [0.091, 0.9, 8.3, null], "900 K": [0.087, 0.87, 8.1, null]}, "third": {"300 K": [0.09, 0.88, 7.8, null], "600 K": [0.086, 0.85, 7.6, null], "900 K": [0.082, 0.81, 7.4, null]}}, "fermi_level_above_the_conduction_band_bottom_eV": {"300 K": [-0.03, 0.04, 0.25, null], "600 K": [-0.13, 0.01, 0.24, null], "900 K": [-0.24, -0.05, 0.22, null]}, "conductivity_mass_in_electron_masses": {"300 K": [0.3, 0.31, 0.34, null], "600 K": [0.31, 0.32, 0.34, null], "900 K": [0.33, 0.33, 0.35, null]}, "seebeck_mass_in_electron_masses": {"300 K": [0.29, 0.29, 0.31, null], "600 K": [0.3, 0.3, 0.31, null], "900 K": [0.3, 0.3, 0.31, null]}, "highest_power_factor_over_relaxation_time_1e10_W_per_m_K2_s": {"300 K": 2.2, "600 K": 6.2, "900 K": 11}, "doping_at_that_power_factor_per_cm3": {"300 K": 1e+19, "600 K": 4e+19, "900 K": 7e+19}, "seebeck_coefficient_at_that_power_factor_microvolt_per_K": {"300 K": -131, "600 K": -131, "900 K": -137}, "gap_of_these_bands_eV": 4.52}, "structure": {"cell": {"a": 10.182, "b": 6.377, "c": 7.505, "beta": 132.21}, "sites": [["Y", "2a", 0, 0, 0], ["Al", "2a", 0.0957, 0, 0.6747], ["Al", "2a", 0.5066, 0, 0.017], ["Al", "2a", 0.5782, 0, 0.6701], ["Al", "4b", 0.2526, 0.2555, 0.5069], ["Al", "4b", 0.3453, 0.2474, 0.1841], ["N", "2a", 0.219, 0, 0.0078], ["N", "2a", 0.285, 0, 0.6752], ["N", "2a", 0.7011, 0, 0.0124], ["N", "2a", 0.7467, 0, 0.6391], ["N", "4b", 0.0348, 0.2706, 0.1953], ["N", "4b", 0.4445, 0.2547, 0.5126]], "relaxed_in": "r²SCAN", "starting_structure": "an ordered model of a disordered alloy, made by putting other elements into a structure from the Materials Project or the Crystallography Open Database and relaxing it with the learned potential PET-OMat"}, "ground_state": {"method": "r²SCAN", "program": "dft", "energy_above_hull_meV_per_atom": 152, "magnetic_order": "none"}, "notes_on_the_results": {"notes": ["The bands are r²SCAN's, corrected by a fit to HSE06's own levels at 57 k-points. Near the edges the fit misses a point that is left out of it by about 3 meV, on average.", "The bands have a gap of 4.52 eV, against a gap of 3.78 eV in r²SCAN with spin–orbit coupling.", "Within 0.3 eV of their bottom, the conduction bands have minima at Γ (one valley).", "A null Seebeck coefficient at one doping is where the Fermi level would lie over 0.5 eV beyond the gap, which wasn't calculated."], "on_the_method": {"known_error": "In our only tests with gaps over 1 eV in r²SCAN, on three oxides and TiCoSb, whose gaps reach 2.2 eV, it fell short of all 14 measured coefficients, typically by a third."}}, "run_times": {"this_property": ["r²SCAN+SOC single point with band energies, 5 runs (16 atoms, 45 k-points): from 9 s (bands at 10 k-points) to 26 s (bands at 69 k-points) on 16 vCPUs (AMD EPYC), summing to 85 s.", "Gaussian-process model of a hybrid's correction to the bands, 3 runs: 2 to 3 s each on 4 vCPUs (AMD EPYC), summing to 7 s.", "HSE06+SOC single point with band energies, 2 runs (16 atoms, 3×3×3 k-mesh, light settings): 2.1 min (bands at 27 k-points) and 3.0 min (bands at 20 k-points) on 16 vCPUs (AMD EPYC).", "BoltzTraP2, band interpolation and Boltzmann transport (16 atoms, 20 bands, 152 irreducible k-points): 12 s on 4 vCPUs (AMD EPYC).", "BoltzTraP2, band interpolation and search for valleys (16 atoms, 20 bands, 152 irreducible k-points): 5 s on 4 vCPUs (AMD EPYC).", "Together these used 1.7 vCPU-hours."]}}